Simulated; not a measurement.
{"formula": "ZnGa2GeN4", "space_group": "I-42m", "property": "point defect", "of": {"defect": "Zn vacancy"}, "method": {"name": "r²SCAN supercell at one k-point, searched from several starting structures in PBEsol, corrected for its size, and set against HSE06's band edges", "program": "VASP 6.6.1, with our DFT code for the band edges and the permittivity, and pydefect 0.10.1 for the correction", "known_error": "This sort of defect wasn't checked systematically, but donors' levels deeper than 0.1 eV were 0.4 eV from measured ones on average, and anion vacancies' 0.6 eV, and localised holes were up to 0.8 eV too deep; formation energies were 0.5 eV off for Schottky and Frenkel pairs, nearly all in halides, and a like calculation of neutral oxygen vacancies was 0.8 eV off."}, "notes": ["Charges from +4 to −2 were calculated, in a supercell of 80 atoms whose images lie 10.0 Å apart. There, at one mean-value k-point, away from Γ, VASP relaxed 39 defect structures with PBEsol, and then, with r²SCAN, the best at each charge that the defect held. A relaxation stops, often at its first step in the second functional, once it is predicted to gain under 4 meV more in the first or 8 meV in the second, and that gain is counted. One that runs out of steps may have up to 50 meV left. The size correction (after Kumagai and Oba) uses a static permittivity of 9.9 to 10.1 by axis.", "At a charge of 0 or above, the vacancy's holes can bond the anions around it in many ways. So further starting structures brought those anions together, or moved one towards the empty site. The most promising new structures, if any, were also relaxed in r²SCAN, and count where it finds them clearly lower. A still lower one isn't ruled out.", "The remaining notes are on the crystal's structure and ground state.", "The gap in r²SCAN is typically 20 to 30% too narrow, by our tests."], "caution": "Some of these results are doubtful; see the notes after them.", "structure": {"cell": {"a": 4.524, "c": 8.867}, "sites": [["Zn", "2a", 0, 0, 0], ["Ga", "4d", 0, 0.5, 0.25], ["Ge", "2b", 0, 0, 0.5], ["N", "8i", 0.234, 0.234, 0.3748]], "relaxed_in": "r²SCAN", "starting_structure": "a calculated one from the Alexandria database"}, "values": {"host_band_gap_eV": 2.99, "stable_charges": null, "transition_levels": [{"charges": "0/-1", "above_valence_band_eV": null, "below_conduction_band_eV": null}, {"charges": "-1/-2", "above_valence_band_eV": 1.55, "below_conduction_band_eV": 1.44, "kind": "hole localised at the defect"}], "formation_energy_with_fermi_level_at_valence_band_top_eV": {"+4": 5.28, "+2": 5.57, "0": null, "-1": 6.53, "-2": 8.08}, "formation_energy_with_fermi_level_in_mid_gap_eV": 5.04, "growth_for_these_energies": {"chemical_potentials_from_elements_at_0_K_eV": {"Zn": 0.0}, "in_equilibrium_with": ["the phases into which the crystal would decompose, in its place", "elemental Ge", "elemental Zn", "solid ZnGeN₂ from the Materials Project"]}, "unpaired_electrons": {"-1": 1, "-2": 0}, "capture_of_a_carrier": {"charge_before": -1, "captures": "electron", "zero_phonon_line_eV": 1.44, "relaxation_energy_eV": 0.55, "mean_phonon_energy_meV": 58, "huang_rhys_factor": 9.5, "classical_barrier_to_nonradiative_capture_eV": 0.36, "emission_peak_if_radiative_eV": 0.89, "emission_width_at_300_K_eV": 0.47}}, "ground_state": {"method": "r²SCAN", "program": "our DFT code", "energy_above_hull_meV_per_atom": 6, "magnetic_order": "none"}, "notes_on_the_results": {"notes": ["Aligned by the mean electrostatic potential, HSE06's valence-band top lies 0.61 eV below r²SCAN's, and its conduction-band bottom 0.28 eV above r²SCAN's, whose gap is 2.11 eV with the supercell's settings. Unless it is said below, a deep level stays put while those edges move, so its depth changes by that edge's shift.", "The level (0/−1) isn't given: a further hole may well be held like the one before it, but this method can't show how deeply. At the level (−1/−2) the hole is localised on a single N (one with 2 Ga and 1 Ge neighbours). Its energy is taken from the orbital that it empties, in the distorted cell with that orbital filled, since r²SCAN would spread it out, and moves with the valence-band top from r²SCAN to HSE06.", "At a charge of −2, its 4 nearest N (at first 2.03 Å away) move about 0.1 Å outwards. At a charge of +2, one N atom nearby moves 1.1 Å, and then has 1 N at 1.25 Å, while one other N atom moves 1.1 Å. At a charge of +4, one N atom nearby moves 2.2 Å, into the empty site, and then has 3 N at 1.53 to 1.60 Å. At a charge of −1 the defect has the localised hole. 63% of its orbital is on one N, with 8% on another N nearby. The first N's bond to Ge, of 1.81 Å, lengthens by 0.06 Å, and its 2 bonds to Ga, of 1.88 Å, lengthen by 0.06 Å.", "By these energies the crystal can't form from N₂ at 1000 K and 1 bar (−1.03 eV for N), so, of the growths that its competing phases allow, the one that needs the least of that gas is taken, whether or not it is the best. These energies put the crystal 6 meV per atom above its competing phases of other formulas, which is within the functional's error, so it is taken as level with them, which narrows the chemical potentials' range or fixes them.", "At a charge of −1 the defect can capture an electron from the conduction-band bottom, which frees 1.44 eV. The atoms then move, by 1.5 amu^½ Å in mass-weighted distance, and give 0.55 eV to phonons, so the emission peaks at 0.89 eV. Of that relaxation, 0.15 eV is the correction for the cell's size, mostly for the ions' polarisation beyond it. The motion and its forces are only those within the cell. By the forces that set off that motion, the phonons' mean energy is 58 meV, and so the Huang–Rhys factor is 9.5. That makes the band 0.42 eV wide at half its height in the cold, and 0.47 eV at 300 K. The two states' parabolas cross 0.36 eV up, which is the classical barrier to capture without light. Any error in HSE06's gap passes into these energies. Stiff modes rule the phonons' mean energy, so the Huang–Rhys factor is a lower bound. In our tests in GaN, this method's emission peaks were 0.15 to 0.9 eV too low.", "These further numbers aren't settled. States at a charge of +3, +1 and 0 aren't counted, since this method can't put a further, loosely held hole on the same footing as the trapped first one. If they are counted, then by r²SCAN's own states, at +4, +3, +2, +1, 0, −1 and −2, without the trapped one, the metastable (+4/+3) lies 0.32 eV above the valence-band top, the metastable (0/−1) lies 0.48 eV above the valence-band top and (+1/−2) lies 1.10 eV above the valence-band top. A carrier in a wide orbital is counted from its band edge there, and moves with it from r²SCAN to HSE06. The energy of so spread a hole depends on the cell. At its one k-point, the perfect crystal's highest filled level lies 0.15 eV below the valence-band top.", "With the Fermi level at the valence-band top, Ga on Zn's site and a distant vacancy of Ga together cost 2.1 eV less, so there this vacancy may turn into such a pair. The charge +1 came out stable among r²SCAN's own states, so the level that skips it may be false. Whether a charge more positive than 0 is stable isn't known, since that turns on an energy that this method can't give.", "These numbers aren't settled, and are only for information. The charges that came out stable are +4, +2, −1 and −2. With the Fermi level at the valence-band top, the formation energy came out at 6.46 eV or less at a charge of 0. A bound isn't a run's energy, but that of the next charge with a weakly bound carrier added. Counted from the valence-band top, the runs put the level (+4/+2) at 0.15 eV and the level (+2/−1) at 0.32 eV.", "The size correction reaches 2.4 eV, so the energy at a charge of +4 is less sure. At a charge of +4 it has in effect become N on Zn's site beside a vacancy of N. No barrier to that change was calculated, so a plain vacancy may persist, with other levels. Only the nearest neighbours are listed, so longer bonds may be left out. HSE06 often makes so wide a gap too narrow, by a few tenths of an eV or, in the widest, by over 2 eV, so levels may lie further from one edge or both than is given, and one just inside the true gap may be missed. The edges' error also passes into the formation energies of charged states, and of those with a shallow or localised carrier."]}, "run_times": {"this_property": ["Our DFT code, r²SCAN single point (8 atoms, 5×5×5 k-mesh): 7 s on 4 vCPUs (AMD EPYC).", "Our DFT code, HSE06 single point (8 atoms, 5×5×5 k-mesh): 13 s on 16 vCPUs (AMD EPYC).", "Our DFT code, r²SCAN single point with band energies (8 atoms, 245 k-points, bands at 4 k-points): 8 s on 4 vCPUs (AMD EPYC).", "Our DFT code, r²SCAN DFPT Γ-point phonons, permittivity and Born charges with their ground state (8 atoms, 147 k-points, further k-points of its own for the field's response): 83 s on 4 vCPUs (Intel Xeon Platinum 8488C).", "pydefect, finite-size charge corrections, 46 runs: 2 to 3 s each on 4 vCPUs, summing to 1.8 min.", "Its runs, timed or not, include those on the perfect crystal, and any on an element, but not those behind its hull of competing phases."]}}